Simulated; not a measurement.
{"formula": "Ca2SeI2", "space_group": "R-3m", "property": "band gap", "method": {"name": "HSE06, without phonons or spin–orbit coupling, but for the values that name the coupling", "program": "dft", "known_error": "In our tests on 150 semiconductors to which it gave 1 to 4 eV, HSE06 missed the measured gap by 0.3 eV on average, and was up to about 1 eV too narrow in ionic ones."}, "notes": ["The change that spin–orbit coupling makes to the gap is from HSE06 made self-consistent with it.", "In our tests on 16 gaps under 4 eV, HSE06 with the coupling was 0.2 eV narrower than measured on average, and it can be 1 eV narrower in an ionic crystal.", "Coordinates of k are in the reciprocal axes of the conventional cell."], "values": {"band_gap_eV": 3.75, "gap_type": "indirect", "valence_top_at": "Γ", "conduction_bottom_at": "zone-boundary point k = (0.5, 0, 0.5)", "least_direct_gap_eV": 4.56, "least_direct_gap_at": "Γ", "band_gap_with_spin_orbit_eV": 3.47, "least_direct_gap_with_spin_orbit_eV": 4.26}, "structure": {"cell": {"a": 4.313, "c": 31.436}, "sites": [["Ca", "6c", 0, 0, 0.3864], ["Se", "3a", 0, 0, 0], ["I", "6c", 0, 0, 0.2217]], "relaxed_in": "r²SCAN+rVV10", "starting_structure": "a calculated one, made by putting other elements into a structure from the Materials Project or the Crystallography Open Database and relaxing it with the learned potential PET-OMat"}, "ground_state": {"method": "r²SCAN+rVV10", "program": "dft", "energy_above_hull_meV_per_atom": 14, "band_gap_eV": 3.17, "band_gap_with_spin_orbit_eV": 2.91, "magnetic_order": "none"}, "run_times": {"this_property": ["HSE06 single point with band energies, 2 runs (5 atoms): 6 s (25 k-points, bands at 1 k-point) and 10 s (49 k-points, bands at 3 k-points) on 16 vCPUs (Intel Xeon).", "HSE06+SOC single point with band energies (5 atoms, 25 k-points, bands at 1 k-point): 47 s on 16 vCPUs (Intel Xeon).", "Together these used 17 vCPU-minutes."]}}